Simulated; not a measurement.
{"series": "Core levels after a step on α-cristobalite SiO₂(101) with 4.9 single silanols per nm²: first HfL₄ binds at O–H and loses L as HL; and in this step tBuOH replaces the grafted group's L with OtBu, releasing HL", "what_changes": "the ligand L", "about": "These values are gathered from the members' own records, and the series may have further members that aren't given here. A pair of members is compared in the methods that have both. The methods disagree on it if two put it in opposite orders, each by more than any stated margin, and it's otherwise too close to tell if one is within that margin. Signs are counted likewise. A percentage is null where the mean size is within the margin. Agreement between methods doesn't show that they're right.", "quantities": [{"quantity": "Hf 4f7/2 binding energy from the clean face's vacuum level, in eV", "methods_and_checks": ["Plane-wave PAW DFT in VASP 6.6.1, as the difference of total energies with and without a core hole, corrected on a surface for the hole's periodic images. Each functional takes the same structure, which r²SCAN+rVV10 in our DFT code relaxed, mostly from a learned potential's proposal. Each element's binding energies are tied to one measured line, so the functionals' agreement on their size shows little, and it's their changes between members that test them. The runs have a frozen core, and on our test molecules r²SCAN's 2p shifts of Al, Si, P and S were on average 6 to 7% larger than all-electron PySCF's, by up to 0.6 eV, and some metals' were off by as large a share or more. A small shift whose initial- and final-state parts nearly cancel can be off by a larger one. A member with unlike atoms of an element gives the sort that its note names. Unless the quantity names an element, that atom can be of another element from one member to the next, as the one that binds comes first. Outside metals each face has its own zero, its vacuum level, so a change of binding energy between faces includes that of their potentials, and spectra wouldn't show it as it stands. Members can differ in their site and coverage, and their own records have the known errors."], "members": [{"member": "Cl", "note": "4f7/2 of Hf in C4H9Cl2HfO, bonded to O and 2 Cl, and to 2 O of the surface; its sort is unchecked against measurements", "r²SCAN": 22.75, "HSE06": 22.79, "PBEsol": 22.36}, {"member": "NEtMe", "note": "4f7/2 of Hf in C10H25HfN2O, bonded to O and 2 N, and to 2 O of the surface; its sort is unchecked against measurements", "r²SCAN": 21.11, "HSE06": 21.13, "PBEsol": 20.79}], "agreement": {"margin": 0.1, "all methods": {"on_each_member's_sign": {"agree": 2, "disagree": 0}, "on_each_pair's_order": {"agree": 1, "disagree": 0}}, "HSE06 against r²SCAN": {"on_each_member's_sign": {"agree": 2, "disagree": 0}, "on_each_pair's_order": {"agree": 1, "disagree": 0}, "mean_difference": 0.03, "mean_absolute_difference_as_percent_of_the_mean_size": 0.1, "mean_absolute_difference_in_changes_between_members_as_percent_of_their_mean_size": 1.2}, "PBEsol against r²SCAN": {"on_each_member's_sign": {"agree": 2, "disagree": 0}, "on_each_pair's_order": {"agree": 1, "disagree": 0}, "mean_difference": -0.355, "mean_absolute_difference_as_percent_of_the_mean_size": 1.6, "mean_absolute_difference_in_changes_between_members_as_percent_of_their_mean_size": 4.3}}}, {"quantity": "O 1s binding energy from the clean face's vacuum level, in eV", "methods_and_checks": ["Plane-wave PAW DFT in VASP 6.6.1, as the difference of total energies with and without a core hole, corrected on a surface for the hole's periodic images. Each functional takes the same structure, which r²SCAN+rVV10 in our DFT code relaxed, mostly from a learned potential's proposal. Each element's binding energies are tied to one measured line, so the functionals' agreement on their size shows little, and it's their changes between members that test them. The runs have a frozen core, and on our test molecules r²SCAN's 2p shifts of Al, Si, P and S were on average 6 to 7% larger than all-electron PySCF's, by up to 0.6 eV, and some metals' were off by as large a share or more. A small shift whose initial- and final-state parts nearly cancel can be off by a larger one. A member with unlike atoms of an element gives the sort that its note names. Unless the quantity names an element, that atom can be of another element from one member to the next, as the one that binds comes first. Outside metals each face has its own zero, its vacuum level, so a change of binding energy between faces includes that of their potentials, and spectra wouldn't show it as it stands. Members can differ in their site and coverage, and their own records have the known errors."], "members": [{"member": "Cl", "note": "1s of O in C4H9Cl2HfO, bonded to C and Hf; its sort is unchecked against measurements", "r²SCAN": 536.91, "HSE06": 536.9, "PBEsol": 537.04}, {"member": "NEtMe", "note": "1s of O in C10H25HfN2O, bonded to C and Hf; its sort is unchecked against measurements", "r²SCAN": 536.3, "HSE06": 536.29, "PBEsol": 536.42}], "agreement": {"margin": 0.1, "all methods": {"on_each_member's_sign": {"agree": 2, "disagree": 0}, "on_each_pair's_order": {"agree": 1, "disagree": 0}}, "HSE06 against r²SCAN": {"on_each_member's_sign": {"agree": 2, "disagree": 0}, "on_each_pair's_order": {"agree": 1, "disagree": 0}, "mean_difference": -0.01, "mean_absolute_difference_as_percent_of_the_mean_size": 0.0, "mean_absolute_difference_in_changes_between_members_as_percent_of_their_mean_size": 0.0}, "PBEsol against r²SCAN": {"on_each_member's_sign": {"agree": 2, "disagree": 0}, "on_each_pair's_order": {"agree": 1, "disagree": 0}, "mean_difference": 0.125, "mean_absolute_difference_as_percent_of_the_mean_size": 0.0, "mean_absolute_difference_in_changes_between_members_as_percent_of_their_mean_size": 1.6}}}, {"quantity": "C 1s binding energy from the clean face's vacuum level, in eV", "methods_and_checks": ["Plane-wave PAW DFT in VASP 6.6.1, as the difference of total energies with and without a core hole, corrected on a surface for the hole's periodic images. Each functional takes the same structure, which r²SCAN+rVV10 in our DFT code relaxed, mostly from a learned potential's proposal. Each element's binding energies are tied to one measured line, so the functionals' agreement on their size shows little, and it's their changes between members that test them. The runs have a frozen core, and on our test molecules r²SCAN's 2p shifts of Al, Si, P and S were on average 6 to 7% larger than all-electron PySCF's, by up to 0.6 eV, and some metals' were off by as large a share or more. A small shift whose initial- and final-state parts nearly cancel can be off by a larger one. A member with unlike atoms of an element gives the sort that its note names. Unless the quantity names an element, that atom can be of another element from one member to the next, as the one that binds comes first. Outside metals each face has its own zero, its vacuum level, so a change of binding energy between faces includes that of their potentials, and spectra wouldn't show it as it stands. Members can differ in their site and coverage, and their own records have the known errors."], "members": [{"member": "Cl", "note": "1s of C in C4H9Cl2HfO, bonded to O and 3 C; its sort is unchecked against measurements", "r²SCAN": 292.05, "HSE06": 292.13, "PBEsol": 292.1}, {"member": "NEtMe", "note": "1s of C in C10H25HfN2O, bonded to 2 H, N and C; its sort is unchecked against measurements", "r²SCAN": 290.56, "HSE06": 290.61, "PBEsol": 290.56}], "agreement": {"margin": 0.1, "all methods": {"on_each_member's_sign": {"agree": 2, "disagree": 0}, "on_each_pair's_order": {"agree": 1, "disagree": 0}}, "HSE06 against r²SCAN": {"on_each_member's_sign": {"agree": 2, "disagree": 0}, "on_each_pair's_order": {"agree": 1, "disagree": 0}, "mean_difference": 0.065, "mean_absolute_difference_as_percent_of_the_mean_size": 0.0, "mean_absolute_difference_in_changes_between_members_as_percent_of_their_mean_size": 2.0}, "PBEsol against r²SCAN": {"on_each_member's_sign": {"agree": 2, "disagree": 0}, "on_each_pair's_order": {"agree": 1, "disagree": 0}, "mean_difference": 0.025, "mean_absolute_difference_as_percent_of_the_mean_size": 0.0, "mean_absolute_difference_in_changes_between_members_as_percent_of_their_mean_size": 3.4}}}, {"quantity": "shift from the substrate's own line, of a surface atom that the species has changed, in eV", "methods_and_checks": ["Plane-wave PAW DFT in VASP 6.6.1, as the difference of total energies with and without a core hole, corrected on a surface for the hole's periodic images. Each functional takes the same structure, which r²SCAN+rVV10 in our DFT code relaxed, mostly from a learned potential's proposal. Each element's binding energies are tied to one measured line, so the functionals' agreement on their size shows little, and it's their changes between members that test them. The runs have a frozen core, and on our test molecules r²SCAN's 2p shifts of Al, Si, P and S were on average 6 to 7% larger than all-electron PySCF's, by up to 0.6 eV, and some metals' were off by as large a share or more. A small shift whose initial- and final-state parts nearly cancel can be off by a larger one. A member with unlike atoms of an element gives the sort that its note names. Unless the quantity names an element, that atom can be of another element from one member to the next, as the one that binds comes first. Outside metals each face has its own zero, its vacuum level, so a change of binding energy between faces includes that of their potentials, and spectra wouldn't show it as it stands. Members can differ in their site and coverage, and their own records have the known errors."], "members": [{"member": "Cl", "note": "1s of surface O bonded to Si, and to Hf of the species; its sort is unchecked against measurements", "r²SCAN": -0.86, "HSE06": -0.85, "PBEsol": -0.81}, {"member": "NEtMe", "note": "1s of surface O bonded to Si, and to Hf of the species; its sort is unchecked against measurements", "r²SCAN": -1.59, "HSE06": -1.59, "PBEsol": -1.54}], "agreement": {"margin": 0.1, "all methods": {"on_each_member's_sign": {"agree": 2, "disagree": 0}, "on_each_pair's_order": {"agree": 1, "disagree": 0}}, "HSE06 against r²SCAN": {"on_each_member's_sign": {"agree": 2, "disagree": 0}, "on_each_pair's_order": {"agree": 1, "disagree": 0}, "mean_difference": 0.005, "mean_absolute_difference_as_percent_of_the_mean_size": 0.4, "mean_absolute_difference_in_changes_between_members_as_percent_of_their_mean_size": 1.4}, "PBEsol against r²SCAN": {"on_each_member's_sign": {"agree": 2, "disagree": 0}, "on_each_pair's_order": {"agree": 1, "disagree": 0}, "mean_difference": 0.05, "mean_absolute_difference_as_percent_of_the_mean_size": 4.1, "mean_absolute_difference_in_changes_between_members_as_percent_of_their_mean_size": 0.0}}}]}